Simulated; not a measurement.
{"formula": "Ba4NpSe6", "space_group": "R-3c", "property": "electric field gradients and quadrupole couplings", "method": {"name": "r²SCAN+rVV10", "program": "dft", "known_error": "In our tests on 74 crystals, none a known magnet or with a U, 83 quadrupole couplings lay typically 10% from the measured ones, but small ones can be far off, and in four salts with nearly degenerate d orbitals Fe's Mössbauer splittings were mostly 1.6 to 3 times too large."}, "notes": ["The gradients are for atoms at rest. Vzz is the tensor's principal value of largest size. A coupling is the size of eQVzz/h, for the isotope's tabulated quadrupole moment Q (Stone, IAEA, INDC(NDS)-0833, 2021). A site's number counts its element's sites in the structure's order.", "Spin–orbit coupling is left out, which can move the gradients at and beside Np. In our tests it moved some heavy elements' by next to nothing, and Bi's in Bi₂Se₃ by over half.", "The gradients are those of the magnetic state, whose order, uneven filling of the orbitals or slight distortion can give a site a gradient or an asymmetry that the structure's symmetry forbids. Where it makes a site's atoms differ, the largest is given. An NQR line leaves out the hyperfine field of that order, which would split it.", "The remaining notes are on the crystal's structure and ground state.", "A partly filled 5f shell has several states in r²SCAN, and a calculation can end in one that is up to 0.1 eV per atom above the lowest, with another gap and another ranking of the magnetic orders.", "The ground state's moments on neptunium are the spins alone, without the orbital moments that spin–orbit coupling brings. The real moments on neptunium, and their order, may be quite different, or they may vanish.", "r²SCAN puts the filled 5f levels of neptunium too high and the empty ones too low, so the real gap may be much wider than r²SCAN's.", "r²SCAN+rVV10 can choose the wrong magnetic order, or give one to a crystal that really has none."], "caution": "The crystal's structure or ground state is in some doubt; see the notes after the results.", "structure": {"cell": {"a": 12.631, "c": 15.693}, "sites": [["Ba", "6a", 0, 0, 0.25], ["Ba", "18e", 0.3745, 0, 0.25], ["Np", "6b", 0, 0, 0], ["Se", "36f", 0.0288, 0.1949, 0.3954]], "relaxed_in": "r²SCAN+rVV10", "starting_structure": "a guess, made by putting other elements into another crystal's structure, and relaxing or resizing it with learned potentials"}, "values": {"sites": {"Ba1": {"Vzz_1e21_V_per_m2": -13.4, "asymmetry": 0.0, "Vzz_axis": "along c", "isotope": "137Ba", "quadrupole_coupling_size_MHz": 76.7, "highest_NQR_line_MHz": 38.3}, "Ba2": {"Vzz_1e21_V_per_m2": -4.69, "asymmetry": 0.57, "Vzz_axis": "at 72° to its shortest bond (to Se)", "isotope": "137Ba", "quadrupole_coupling_size_MHz": 26.8, "highest_NQR_line_MHz": 14.1}, "Np": {"Vzz_1e21_V_per_m2": null}, "Se": {"Vzz_1e21_V_per_m2": 2.11, "asymmetry": 0.77}}}, "ground_state": {"method": "r²SCAN+rVV10", "program": "dft", "energy_above_hull_meV_per_atom": 0, "magnetic_order": "ferromagnetic", "kind_of_order_is_decided_in_this_method": false}, "notes_on_the_results": {"notes": ["In 10²¹ V/m², Vzz comes out as −2.86 (asymmetry 0.00) at Np. That isn't given as a value, since the f shell may be partly filled, and this calculation can't be relied on for which of its orbitals are filled.", "The remaining notes are on the crystal's structure and ground state.", "The magnetic order is undecided, since the lowest states are too close to rank with confidence.", "The gap depends on the order: in r²SCAN+rVV10 and on the same k-points, another state, with opposed spins and no net moment, has a gap that is 0.19 eV wider."]}, "run_times": {"this_property": ["r²SCAN+rVV10 single point with electric field gradients (22 atoms, 80 k-points, spin-polarised): 3.8 min on 16 vCPUs (Intel Xeon)."]}}